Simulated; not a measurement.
{"subject": "Diffusion of one C adatom on Pd(100)", "series": ["Adatoms on Pd(100), in which the adatom changes", "C adatoms on metals' fcc (100) faces, in which the substrate's metal changes"], "substrate": "The cell has Pd₈₀ and one adatom, in 10.96 × 10.96 Å at 90°, and is 23.2 Å high. It was cut from the fcc crystal (a = 3.875 Å in PBEsol), with close-packed rows along x, and its lowest 32 atoms are held. The clean slab was relaxed in each semilocal method, also from one random shake, which found nothing lower by over 0.02 eV. No other reconstruction was tried, whatever the real face does.", "method": {"PBEsol": "Plane-wave PAW in the DFT code, with a cutoff of 420 eV (the middle of a smooth one), 3 × 3 k-points centred on Γ, Gaussian smearing of 0.15 eV extrapolated to zero, and a dipole correction. Sites and saddles were run without spin, unless a test of each found a lower magnetic state. Each site and saddle is converged to 0.03 eV/Å on DFT's own forces, and each saddle's DFT curvature along its path is negative or nearly zero, unless a doubt says otherwise. Forces had an SCF tolerance of 1e-6 eV an atom, which is looser than the default. Each energy had the default, and the program's search for lower electronic states. In a magnetic slab that search keeps the order of the slab's moments.", "r²SCAN+rVV10": "Converged in the same way at its own lattice constant (+0.4%), with a cutoff of 450 eV. Its points began at PBEsol's, and it had no search of its own for other sites or paths.", "RPBE": "Converged in the same way at its own lattice constant (+2.7%), with a cutoff of 420 eV. Its points began at PBEsol's, and it had no search of its own for other sites or paths.", "search": "The learned potential PET-MAD-S v1.6.0 and then PET-OMAD-S v1.0.0, corrected to this case's 8 PBEsol points, proposed the structures. From 5 unlike places it found 1 site and traced 1 path between sites. Exchange with the surface's atoms isn't covered. Every energy here is DFT's, but which sites a saddle joins, and the stability of each point in other directions, rest on that corrected potential.", "left_out": "The energies have no zero-point or thermal part, and no spin–orbit coupling. The cell is neutral, and the surface has no defects but those named."}, "known_errors": ["Against 87 measured barriers on flat faces, mostly of metals, r²SCAN+rVV10's median error is 26% (0.08 eV), more often too high than too low, which misses our mark of 20%. Between cases that share an adatom or a substrate and differ by over 0.1 eV, it has the right order in 169 of 186 pairs, with a mean error of 47% of the mean difference. The measurements have errors too, and those of different laboratories sometimes differ severalfold. On the 67 that all three have, the median errors are 25% in r²SCAN+rVV10, 26% in PBEsol and 19% in RPBE.", "Against 26 measured adsorption energies of metal atoms, nearly all on metals, r²SCAN+rVV10's median error is 26% (0.53 eV; always guessing the measured median gives 15%), and it binds too strongly in 21. That misses our mark of 10%.", "A harder search from other starts, begun on another potential, was made for 24 random cases of this sort. It changed none of 31 barriers by over 0.03 eV, and 2 more had a value in only one of the searches. Rearranged structures are only met by chance, and it met one over 0.1 eV below the usual search's lowest in 1 of those cases. In one its lowest site was 1.6 eV (20%) higher.", "In 15 random cases on flat metals, two more layers with a finer k-mesh and more vacuum changed barriers by a mean of 0.01 eV (2% of their mean size) and at most 0.03 eV, and adsorption energies by a mean of 0.04 eV (1% or less of their mean size) and at most 0.14 eV. In 1 case the larger cell gave no barrier. In one more the two cells' lowest sites were unlike structures, 2.8 eV apart.", "In 11 random cases on flat metals, a wider cell changed barriers by a mean of 0.01 eV (3% of their mean size) and at most 0.07 eV, and adsorption energies by a mean of 0.04 eV (1% of their mean size) and at most 0.11 eV. In one more the two cells' lowest sites were unlike structures, 1.1 eV apart."], "meanings": "An adsorption energy is from the clean slab and the free atom, and is negative where the atom binds. A barrier for hopping is the highest saddle on the lowest route that was found from the adatom's lowest site to a copy of it, less that site's energy. A structure counts as rearranged, and not as a site, if an atom of the slab has left its place, or if the adatom lies over 2 Å below where it would touch the slab from above (by covalent radii).", "doubts": ["Some of these results are doubtful; see the notes after them."], "energies_eV": {"barrier for hopping, in the easiest direction": {"PBEsol": 1.25, "r²SCAN+rVV10": 1.13, "RPBE": 1.024}, "adsorption energy": {"PBEsol": -8.758, "r²SCAN+rVV10": -7.935, "RPBE": -7.539}}, "agreement_between_methods": ["The barrier for hopping spans 0.226 eV among these 3 methods, or 20% of their mean size.", "The adsorption energy spans 1.219 eV among these 3 methods, or 15% of their mean size.", "They agree on the sign of each energy that more than one of them gives."], "rates_per_second": {"about": "At 25, 100, 250 and 400 °C, for crossing one copy of that saddle from the site that its barrier counts from, by transition-state theory with no tunnelling or recrossing. Every method takes PBEsol's prefactors, which treat the adatom alone, on a held slab, as a quantum harmonic oscillator. The prefactors haven't been checked against measurements, and an error of 0.1 eV in a barrier changes a rate 49-fold at 25 °C and 5.6-fold at 400 °C.", "hopping, in the easiest direction": {"prefactor": "7.4e12, 7.6e12, 7.9e12, 8.0e12 (from vibrations of 12.4, 16.5 and 16.5 THz at the site, and 18.0 and 22.8 THz across the saddle)", "PBEsol": "5.5e-9, 1.0e-4, 7.2e0, 3.5e3", "r²SCAN+rVV10": "5.8e-7, 4.2e-3, 1.0e2, 2.8e4", "RPBE": "3.6e-5, 1.1e-1, 1.1e3, 1.7e5", "fastest_over_slowest": "6.6e3, 1.1e3, 1.5e2, 49"}}, "routes_in_PBEsol": {"barrier for hopping, in the easiest direction": "Routes of this height span the whole plane. On the corrected potential one of them has 1 move, of 2.7 Å, and advances by (0.0, -2.7) Å."}, "sites_and_saddles_in_PBEsol": {"lowest site": {"place": "a fourfold hollow", "nearest_neighbours_A": "4 Pd at 1.98, 1 Pd at 2.00", "height_over_the_clean_slab's_outermost_atom_A": 0.12, "most_displaced_atom_of_the_slab": "Pd, by 0.12 Å", "adatom's_Bader_charge_e": -0.34, "adatom's_Hirshfeld_moment_muB": 0.0, "change_in_the_work_function_eV": 0.02, "atoms_around_the_adatom_A": "C 0.00 0.00 0.00; Pd 1.40 1.40 0.00; Pd 1.40 -1.40 0.00; Pd -1.40 -1.40 0.00; Pd -1.40 1.40 0.00; Pd 0.00 0.00 -2.00; Pd 2.76 0.00 -2.01; Pd 0.00 2.76 -2.01; Pd 0.00 -2.76 -2.01; Pd -2.76 0.00 -2.01"}, "saddle of the hop": {"energy_over_the_lowest_site_eV": 1.25, "place": "beneath the surface", "nearest_neighbours_A": "1 Pd at 1.85, 1 Pd at 1.88, 1 Pd at 1.89, 1 Pd at 2.14", "height_over_the_clean_slab's_outermost_atom_A": -0.41, "most_displaced_atom_of_the_slab": "Pd, by 0.65 Å", "adatom's_Bader_charge_e": -0.25, "adatom's_Hirshfeld_moment_muB": 0.0, "change_in_the_work_function_eV": -0.05, "adatom's_rough_share_of_the_motion_along_the_path": 0.8, "atoms_around_the_adatom_A": "C 0.00 0.00 0.00; Pd -1.48 -0.72 0.86; Pd 0.28 1.02 -1.56; Pd 1.71 -0.44 0.68; Pd 0.18 -1.69 -1.30; Pd -1.07 2.11 0.45; Pd 1.68 2.36 0.42; Pd -2.50 0.89 -1.47; Pd -2.53 -1.83 -1.45; Pd 3.00 0.96 -1.49; Pd -1.16 -3.36 0.49; Pd -1.14 -0.44 -3.42; Pd 1.62 -3.22 0.46; Pd 2.94 -1.78 -1.46; Pd 1.61 -0.42 -3.42; Pd 0.26 3.70 -1.51; Pd -4.01 -0.43 0.43"}}, "clean_surface": {"work_function_eV": {"PBEsol": 5.24, "r²SCAN+rVV10": 5.14, "RPBE": 4.89}, "top_layer's_d_band_centre_from_the_Fermi_level_eV": {"PBEsol": {"Pd": -1.73}}, "largest_Hirshfeld_moment_of_an_atom_muB": {"PBEsol": 0.0, "r²SCAN+rVV10": 0.47, "RPBE": 0.32}}, "free_atom": {"moment_muB": {"PBEsol": 2.0, "r²SCAN+rVV10": 2.0, "RPBE": 2.0}}, "notes_on_the_results": {"doubts": ["The saddle of the hop lies beneath the surface.", "For the lowest site and saddle of the hop, the program warned in RPBE that it couldn't confirm the electronic state as the lowest.", "The clean slab is magnetic in r²SCAN+rVV10 (up to 0.47 μB on an atom) and RPBE (up to 0.32 μB on an atom), but not in PBEsol. That magnetism may be an error of the functional, which its values then carry."]}, "run_times": ["r²SCAN+rVV10 relaxation of a bulk metal in the DFT code (1 atoms): 9 s on 8 vCPUs (AMD EPYC).", "r²SCAN+rVV10 relaxation of a clean slab (80 atoms): 1,175 s on 16 vCPUs (AMD EPYC).", "PBEsol relaxation of a bulk metal in the DFT code (1 atoms): 7 s on 8 vCPUs (AMD EPYC).", "PBEsol relaxation of a clean slab, 2 runs (80 atoms): 53 to 284 s each on 16 vCPUs (AMD EPYC).", "search for sites and paths on the learned potential PET-MAD-S v1.6.0 (81 atoms): 135 s on 8 vCPUs (AMD EPYC).", "PBEsol single points that steer the search in the DFT code, 2 runs (81 atoms): 12 to 13 s each on one H100.", "search for sites and paths on the learned potential PET-OMAD-S v1.0.0, corrected to the DFT points so far, 3 runs (81 atoms): 95 to 169 s each on 8 vCPUs (AMD EPYC).", "PBEsol points that settle a minimum, and its search for lower states, in the DFT code (81 atoms): 31 s on one H100.", "PBEsol points that settle a saddle, and its search for lower states, in the DFT code (81 atoms): 42 s on one H100.", "PBEsol single point of a clean slab, with the search for lower states, in the DFT code (80 atoms): 264 s on 16 vCPUs (AMD EPYC).", "PBEsol states of a free atom in the DFT code (1 atoms): 39 s on 8 vCPUs (AMD EPYC).", "PBEsol single points for the adatom's vibrations in the DFT code, 2 runs (81 atoms): 30 to 34 s each on one H100.", "r²SCAN+rVV10 single point of a clean slab, with the search for lower states, in the DFT code (80 atoms): 378 s on 16 vCPUs (AMD EPYC).", "r²SCAN+rVV10 states of a free atom in the DFT code (1 atoms): 32 s on 8 vCPUs (AMD EPYC).", "r²SCAN+rVV10 points that settle a minimum, and its search for lower states, in the DFT code (81 atoms): 48 s on one H100.", "r²SCAN+rVV10 points that settle a saddle, and its search for lower states, in the DFT code (81 atoms): 52 s on one H100.", "RPBE relaxation of a bulk metal in the DFT code (1 atoms): 12 s on 8 vCPUs (AMD EPYC).", "RPBE relaxation of a clean slab, 2 runs (80 atoms): 61 to 484 s each on 16 vCPUs (AMD EPYC).", "RPBE single point of a clean slab, with the search for lower states, in the DFT code (80 atoms): 442 s on 16 vCPUs (AMD EPYC).", "RPBE states of a free atom in the DFT code (1 atoms): 84 s on 8 vCPUs (AMD EPYC 9755).", "RPBE points that settle a minimum, and its search for lower states, in the DFT code (81 atoms): 55 s on one H100.", "RPBE points that settle a saddle, and its search for lower states, in the DFT code (81 atoms): 54 s on one H100."]}